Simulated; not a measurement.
{"formula": "Ba2MgMoO6", "space_group": "Fm-3m", "property": "vacancy", "of": {"defect": "Mo vacancy", "charge": 0}, "method": {"name": "r²SCAN supercell, relaxed in a fixed cell", "program": "dft", "known_error": "In 25 pure metals the vacancy's energy was 0.3 eV from the measured one on average and up to 1.1 eV off, and five vacancies other than O's in compounds with a gap were 0.2 to 1.1 eV too low; no alloy or metallic compound was checked, and of magnetic compounds only two oxides, whose O vacancies were 0.3 and 0.9 eV too high."}, "notes": ["It is in a supercell of 80 atoms that repeats every 11.5 Å.", "In the compound the chemical potential of Mo is at most its element's, and wherever it is lower, the vacancy costs less by as much.", "Only the neutral defect was calculated, though in a crystal with a gap a charged one may cost less.", "The remaining notes are on the crystal's structure and ground state.", "The gap in r²SCAN is typically 20 to 30% too narrow, by our tests."], "caution": "Some of these results are doubtful; see the notes after them.", "structure": {"cell": {"a": 8.098}, "sites": [["Ba", "8c", 0.25, 0.25, 0.25], ["Mg", "4a", 0, 0, 0], ["Mo", "4b", 0.5, 0.5, 0.5], ["O", "24e", 0.2618, 0, 0]], "relaxed_in": "r²SCAN", "starting_structure": "a calculated one from the Materials Cloud three-dimensional crystals database, as copied in the data set Massive Atomic Diversity"}, "values": {"formation_energy_with_its_atom_put_in_its_element_eV": 15.38, "the_same_with_no_atom_moved_eV": 18.3, "element_as": "bcc Mo (space group Im-3m)", "change_of_net_moment_muB": 2.0}, "ground_state": {"method": "r²SCAN", "program": "dft", "energy_above_hull_meV_per_atom": 0, "magnetic_order": "none"}, "notes_on_the_results": {"notes": ["Those differ slightly, which adds to the error of any difference between the runs, and can by itself fail a check.", "Relaxing moves the nearest atoms: 6 O by between 1.25 Å inwards and 0.23 Å outwards. That counts only the distance from the site, and the whole move is up to 2.02 Å. The distances that shorten by 0.4 Å or more, to under 3.6 Å, are 1 Ba–O from 4.88 to 2.99 Å, 2 O–O from 2.73 to 1.41 Å, 2 Ba–O from 4.88 to 3.40 Å, 1 O–O from 3.86 to 2.29 Å and 1 O–O from 2.73 to 2.31 Å.", "The crystal's gap in r²SCAN is 2.50 eV, and the vacancy leaves 2.0 electrons in it, about 0.3 eV above the valence band, and 1.0 electrons in it, about 0.7 eV above the valence band, and 1.0 empty states in it, about 1.2 eV above the valence band, and 1.0 empty states in it, about 1.6 eV above the valence band. Further filled levels lie up to about 0.3 eV above the valence band.", "Many real oxides, nitrides and halides trap a hole on one or two anions beside a cation's vacancy, and a functional without exact exchange tends to spread it. So such a vacancy's empty levels may lie much deeper in the gap, and nothing here shows that it is a shallow acceptor.", "A learned potential (PET-OMat) gave DFT its first guess. It also pushed the atoms around this vacancy to look for other minima, and the lowest that it reached in that way led DFT to a higher form. Five further starting structures for DFT had a new bond or two between the vacancy's anions, or one anion moved into the empty site. One of the second kind gave the lowest form. Also relaxed: the same site from a pushed guess, 0.41 eV higher (its largest move is O's 2.41 Å, its shortest new contact is O–O at 1.40 Å and its highest filled level lies about 0.8 eV above the valence band); the same site from a starting structure with bonded anions, 0.69 eV higher (its largest move is O's 1.20 Å, its shortest new contact is O–O at 1.33 Å and its highest filled level lies about 1.0 eV above the valence band); the same site from a starting structure with bonded anions, 0.97 eV higher (its largest move is O's 0.74 Å, its shortest new contact is O–O at 1.32 Å and its highest filled level lies about 1.1 eV above the valence band); the same site from a starting structure with bonded anions, 1.11 eV higher; the same site from a starting structure with bonded anions, 1.91 eV higher; the same site from the undistorted crystal, 2.35 eV higher."]}, "run_times": {"this_property": ["The learned potential PET-OMat, relaxations of a supercell with a vacancy (79 atoms, 1 defect position): 37 s on 16 vCPUs (Intel Xeon).", "r²SCAN relaxation in a fixed cell, 13 runs (2×2×2 k-mesh): from 19 s (79 atoms, 8 steps) to 1.9 min (79 atoms, spin-polarised, 8 steps) on 16 vCPUs (AMD EPYC), summing to 13 min.", "r²SCAN single point, 19 runs (79 atoms, spin-polarised): from 17 s (2×2×2 k-mesh) to 75 s (16 k-points) on 16 vCPUs (AMD EPYC), summing to 13 min.", "r²SCAN single point, 2 runs (10 atoms): 5 s (4×4×4 k-mesh) and 6 s (128 k-points) on 4 vCPUs (AMD EPYC).", "r²SCAN single point, 2 runs (79 atoms, 2×2×2 k-mesh, spin-polarised): 3.3 to 5.7 min each on 16 vCPUs (AMD EPYC).", "r²SCAN single point (79 atoms, 2×2×2 k-mesh, spin-polarised): 11 min on 32 vCPUs (AMD EPYC).", "r²SCAN single point, with its SCF unconverged (79 atoms, 2×2×2 k-mesh, spin-polarised): 7.8 min on 16 vCPUs (AMD EPYC).", "Together these used 18 vCPU-hours.", "Its runs, timed or not, include those on the perfect crystal, but not any shared ones behind its element's energy."]}}